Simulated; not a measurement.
{"formula": "Cs3Cr2Br9", "space_group": "P6_3/mmc", "property": "surface energy and band edges", "of": {"face": "(0 0 0 1)", "termination": "Cs, with 3 Br at 0.25 Å beneath it as cut"}, "method": {"name": "r²SCAN+U+rVV10 (U = 1 eV on Cr) on a slab, with HSE06 for the band edges that are marked so", "program": "dft", "known_error": "Magnets with a gap are untested, and on ten faces of other crystals ionisation energies were on average 0.8 eV too low in r²SCAN and 0.4 eV off in HSE06, and up to 1.7 and 1.1 too low. No slab in those tests had a U."}, "notes": ["The slab was started in the crystal's magnetic order, and no other was tried at the face.", "The moments are sizes, for each element's outermost atoms, however deep those lie. Each is within a sphere whose radius is about 0.4 of its atom's shortest bond, so a change in that bond at the face changes the value by that alone.", "The cut breaks 12.4 Cs–Br (3.71 Å) bonds per nm², for the two new faces together.", "With a U, the d or f electrons at a face may have several states, and no other was sought.", "The slab is bare and stoichiometric. A learned potential (PET-OMat) chose its cut and starting positions, from which r²SCAN+U+rVV10 relaxed it, with its middle held. A reconstruction may have been missed.", "The remaining notes are on the crystal's structure and ground state.", "In our tests on five chlorides and bromides, the gap in r²SCAN with a U was up to 1.5 eV too narrow.", "r²SCAN+U+rVV10 can choose the wrong magnetic order, or give one to a crystal that really has none."], "structure": {"cell": {"a": 7.481, "c": 18.653}, "sites": [["Cs", "2b", 0, 0, 0.25], ["Cs", "4f", "1/3", "2/3", 0.076], ["Cr", "4f", "1/3", "2/3", 0.6605], ["Br", "6h", 0.5124, 0.0248, 0.25], ["Br", "12k", 0.174, 0.348, 0.5895]], "relaxed_in": "r²SCAN+U+rVV10 (U = 1 eV on Cr)", "starting_structure": "a measured one from the Crystallography Open Database", "slab": {"atoms": 112, "thickness_A": 37.3, "surface_cell": {"a": 7.48, "b": 12.96, "gamma": 90.0}}}, "values": {"surface_energy_J_per_m2": 0.18, "ionisation_energy_eV": 6.36, "electron_affinity_eV": 4.29, "ionisation_energy_hse06_eV": 6.81, "electron_affinity_hse06_eV": 3.85, "gap_at_face_eV": 2.07, "tensile_surface_stress_averaged_over_directions_N_per_m": 0.1, "outer_atoms_move_out_from_slab_middle_A": {"Cs": -0.14}, "moment_within_spheres_of_topmost_atoms_μB": {"Cr": 2.86}, "their_moment_within_spheres_in_the_crystal_μB": {"Cr": 2.87}}, "ground_state": {"method": "r²SCAN+U+rVV10", "program": "dft", "energy_above_hull_meV_per_atom": 0, "magnetic_order": "antiferromagnetic"}, "run_times": {"this_property": ["The learned potential PET-OMat, first guess at the structure, which DFT may not use (56 atoms): 9 s on 4 vCPUs (Intel Xeon).", "The learned potential PET-OMat, screening and relaxations of candidate slabs, 5 runs: from 12 s (at most 96 atoms) to 11 min (at most 200 atoms, 7 faces) on 16 vCPUs (AMD EPYC), summing to 19 min.", "r²SCAN+U+rVV10 relaxation in a fixed cell, 6 runs (spin-polarised, cell with vacuum): from 51 s (56 atoms, 3 k-points, 4 steps) to 5.7 min (112 atoms, 2 k-points, 6 steps) on 16 vCPUs (AMD EPYC), summing to 16 min.", "r²SCAN+U+rVV10 relaxation in a fixed cell, 2 runs (168 atoms, spin-polarised, cell with vacuum): 3.4 min (2 k-points, 5 steps) and 6.2 min (4 k-points, 4 steps) on 32 vCPUs (AMD EPYC).", "r²SCAN+U+rVV10 single point, 15 runs (spin-polarised): from 22 s (56 atoms, 8 k-points) to 4.4 min (112 atoms, 6 k-points, cell with vacuum) on 16 vCPUs, summing to 25 min.", "r²SCAN+U+rVV10 single point (168 atoms, 4 k-points, spin-polarised, cell with vacuum): 3.6 min on 32 vCPUs (AMD EPYC).", "r²SCAN+U+rVV10 single point with band energies, 4 runs (spin-polarised): from 27 s (56 atoms, 6 k-points, bands at 1 k-point) to 12 min (168 atoms, 2 k-points, bands at 10 k-points, cell with vacuum) on 16 vCPUs (AMD EPYC), summing to 22 min.", "r²SCAN+U+rVV10 single point with band energies (168 atoms, 4 k-points, bands at 10 k-points, spin-polarised, cell with vacuum): 8.0 min on 32 vCPUs (AMD EPYC).", "HSE06 single point with band energies (56 atoms, 4 k-points, bands at 1 k-point, spin-polarised): 2.5 min on 32 vCPUs (AMD EPYC).", "HSE06 single point, 4 runs (spin-polarised, cell with vacuum): from 2.5 min (56 atoms, 2 k-points) to 19 min (112 atoms, 2 k-points) on 16 vCPUs (AMD EPYC), summing to 32 min.", "Together these used 43 vCPU-hours.", "These runs were for 4 cuts of its faces together."]}}